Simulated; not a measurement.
{"formula": "GdRu2", "space_group": "P6_3/mmc", "property": "relaxed structure and ground state", "method": {"name": "r²SCAN+rVV10", "program": "dft", "in_general": "The crystal is relaxed with density functional theory in a plane-wave PAW code, using r²SCAN+rVV10, with spin. That is r²SCAN, a meta-GGA functional, with the nonlocal rVV10 term for dispersion forces. DFT starts from a learned potential's guess (PET-MAD or PET-OMat) where that lies near the starting structure, and from the starting structure too where the guess goes far. A few collinear magnetic orders are tried wherever a moment survives, and the relaxation keeps the starting symmetry unless such an order lowers it. All this is at 0 K, for perfectly ordered crystals, without zero-point energy, spin–orbit coupling or a Hubbard U."}, "values": {"volume_Å3_per_atom": 17.69, "density_g_per_cm3": 11.25, "formation_energy_eV_per_atom": -0.251, "cohesive_energy_eV_per_atom": 6.14, "band_gap_eV": 0.0, "magnetic_order": "ferrimagnetic", "net_spin_moment_μB_per_formula_unit": 6.32, "largest_atomic_spin_moment_μB": 7.17}, "structure": {"cell": {"a": 5.245, "c": 8.908}, "sites": [["Gd", "4f", "1/3", "2/3", 0.0664], ["Ru", "2a", 0, 0, 0], ["Ru", "6h", 0.83, 0.66, 0.25]], "relaxed_in": "r²SCAN+rVV10", "starting_structure": "a calculated one from the Open Quantum Materials Database", "before_relaxation": {"space_group": "P6_3/mmc", "cell": {"a": 5.271, "c": 8.945}, "sites": [["Gd", "4f", "1/3", "2/3", 0.0667], ["Ru", "2a", 0, 0, 0], ["Ru", "6h", 0.8298, 0.6596, 0.25]]}}, "notes_on_the_results": {"notes": ["Relaxed GdRu₂: space group P6_3/mmc, 12 atoms in the primitive cell, 17.69 Å³ per atom, 11.25 g/cm³", "Neighbours: Gd has 12 Ru (9 at 3.09 and 3 at 3.18 Å) and 4 Gd (3 at 3.25 and 1 at 3.27 Å). Ru1 has 6 Ru at 2.71 Å and 6 Gd at 3.09 Å [icosahedron]. Ru2 has 6 Ru (2 at 2.57, 2 at 2.68 and 2 at 2.71 Å) and 6 Gd (4 at 3.09 and 2 at 3.18 Å) [icosahedron].", "Formation energy: −0.251 eV per atom, from ferromagnetic hcp Gd (space group P6_3/mmc) and hcp Ru (space group P6_3/mmc).", "Cohesive energy: 6.14 eV per atom, from free atoms. The elements' own are Gd 4.29, Ru 6.69. The calculated values leave out spin–orbit coupling, which lowers the cohesive energy of this crystal by 0.13 eV per atom, to 6.01. That estimate has only the changes in the elements' own cohesive energies.", "Magnetism: ferrimagnetic, with a net moment of 6.32 μB per formula unit (μ₀M = 1.388 T). Spins are parallel out to 2.68 Å, and opposed in all of the Gd–Ru2 pairs at 3.09 Å and in all at 3.18 Å. That leaves out the Ru atoms with smaller moments. The moments within atomic spheres, whose radii are about 0.4 of each atom's shortest bond and so grow with it, are Gd 7.17, Ru1 −0.33, Ru2 −0.61 μB.", "This is the lowest state found from 45 collinear starts. On the structure relaxed from parallel spins, rougher runs with fewer k-points give the states these energies in meV per magnetic atom, by the share of pairs that are opposed: this order (none of Ru1–Ru1 at 4.45 Å, none of Ru2–Ru2 at 4.71 Å, none of Gd–Gd at 3.26 Å and all of Gd–Ru1 at 3.09 Å), 0; all of Ru2–Ru2 at 4.71 Å and 3/4 of Gd–Gd at 3.26 Å (0.6 μB on only 3/4 of the Ru), +7.3; half of Gd–Gd at 3.26 Å and all of Gd–Ru1 at 3.09 Å (0.2 to 0.5 μB on only half of the Ru), +10.9. Some spins of a parallel start turned over by themselves, so there is no relaxed parallel state to compare with. The list leaves out further states, from +11.1 up. The atoms that count as magnetic here are all of the Gd and 3/4 of the Ru.", "Band gap (r²SCAN+rVV10): none, so it is a metal. The density of states at the Fermi level, averaged over about 0.1 eV, is 0.97 per eV per atom. Its spin polarisation is 4%, in favour of the majority spin."]}, "run_times": {"this_calculation": ["r²SCAN+rVV10 single point, 8 runs (12 atoms, spin-polarised): from 45 s (75 k-points) to 2.7 min (196 k-points, light settings) on 4 vCPUs, summing to 12 min.", "r²SCAN+rVV10 single point, 13 runs (12 atoms, 196 k-points, spin-polarised, light settings): 25 s to 1.8 min each on 16 vCPUs, summing to 11 min.", "r²SCAN+rVV10 relaxation, 3 runs (12 atoms, spin-polarised): from 19 s (245 k-points, 5 steps) to 25 s (600 k-points, 4 steps) on 16 vCPUs, summing to 65 s.", "r²SCAN+rVV10 single point, 5 runs (12 atoms, 196 k-points, spin-polarised, light settings): 16 to 40 s each on 4 vCPUs, summing to 2.5 min.", "r²SCAN+rVV10 single point, 22 runs (12 atoms, spin-polarised): from 7 s (196 k-points, light settings) to 66 s (600 k-points) on 16 vCPUs, summing to 9.1 min.", "r²SCAN+rVV10 single point with band energies (12 atoms, 600 k-points, bands at 125 k-points, spin-polarised): 34 s on 16 vCPUs (Intel Xeon).", "Together these used 6.9 vCPU-hours."]}}